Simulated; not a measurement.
{"title": "Mg(C₅H₅)₂(g) → MgC₅H₅* + C₅H₅*, at two bonded surface atoms (bare In and bare N) on InN(10-10)", "sort": "dissociative adsorption", "process": "epitaxy on InN from the vapour, or its doping, pretreatment or contamination", "equation": "Mg(C₅H₅)₂(g) → MgC₅H₅* + C₅H₅*", "surface": "InN(10-10): the unreconstructed m-plane. It is clean. The site is two bonded surface atoms (In and N), which are bare. In the equation, * marks a group on the surface.", "molecules": ["magnesocene"], "series": [{"series": "dissociative adsorption, as the reaction changes (crystal: InN; face: (10-10); cover of the other sites: none; at two bonded surface atoms (bare In and bare N))", "what_changes": "the reaction", "here": "Mg(C₅H₅)₂(g) → MgC₅H₅* + C₅H₅*"}, {"series": "dissociative adsorption, as the crystal changes (reaction: Mg(C₅H₅)₂(g) → MgC₅H₅* + C₅H₅*; face: (10-10); cover of the other sites: none; site: two bonded surface atoms)", "what_changes": "the crystal", "here": "InN, at two bonded surface atoms (bare In and bare N)"}, {"series": "dissociative adsorption, as the face changes (reaction: Mg(C₅H₅)₂(g) → MgC₅H₅* + C₅H₅*; crystal: InN; cover of the other sites: none; at two bonded surface atoms (bare In and bare N))", "what_changes": "the face", "here": "(10-10)"}, {"series": "dissociative adsorption, as the site changes (reaction: Mg(C₅H₅)₂(g) → MgC₅H₅* + C₅H₅*; crystal: InN; face: (10-10); cover of the other sites: none)", "what_changes": "the site", "here": "at two bonded surface atoms (bare In and bare N)"}], "method": {"slab": "The slab has 6 atomic layers, and was built at the bulk's r²SCAN+rVV10 lattice constants. Its lowest two layers are held, as is the underside's ending of H. The top's reconstruction and cover were chosen, and weren't tested against others. For this record DFT relaxed all but the 48 held atoms of the slab's 112 (In₄₈N₄₈H₁₆), in a periodic cell of 14.15 by 11.41 Å at 90° (1.61 nm²) that is 25 Å high.", "dft": "Plane-wave PAW DFT in our DFT code, with a cutoff of 510 eV (around which the plane waves fade out), a 2×2 mesh of k-points shifted from Γ by 0.5 and 0.5 of a step, Gaussian smearing of 0.02 eV and a dipole correction. Each gas is one molecule in a box, at the same cutoff. Structures were converged on r²SCAN+rVV10's own forces, to 0.03 eV/Å unless a doubt says otherwise, by our optimiser, in which a learned potential only chooses the next point. Each energy is then a single point with a search for lower electronic states, magnetic ones included. The values in HSE06-D3(BJ), rev-vdW-DF2 and RPBE are such single points on r²SCAN+rVV10's structures, and not those methods' own minima or saddles. RPBE has no dispersion term, so can put a state that dispersion binds, as it does a large adsorbed molecule, far too high.", "search": "Paths were searched with the potential PET-MAD (PET-MAD-S 1.6, learned from r²SCAN without spin), with D3(BJ) added. From 2 choices of reacting atoms it relaxed 136 poses with the bonds half made, tried to climb from 21 of them to saddles, and drove the bonds from 26 other starts, and found 13 paths, repeats included. The choices were of these sorts: MgC₅H₅ goes to the In atom and C₅H₅ to the N atom; MgC₅H₅ goes to the N atom and C₅H₅ to the In atom. One of the lowest paths was then tried in DFT. Each saddle has a negative curvature in DFT, and was followed down on both sides. A lower path, or another reaction altogether, may exist. Any barrier between the gas and the path's start wasn't searched for in DFT.", "zero_point_terms": "They are harmonic, from the vibrations of 17 atoms at and around the reacting bonds, with all the others held. Each is for r²SCAN+rVV10's own states, and needn't suit a method whose value is between others. None is given for a value whose free molecule isn't wholly among those atoms.", "warnings": "The optimiser's points go through the program's interface for dynamics, which can warn of a trajectory's energy whenever the search jumps to an unrelated structure. A real change of electronic state at a given structure shows against its single point, and is then listed as a doubt."}, "known_errors": ["This sort of step missed our check against measurements. Against 3 measured activation energies of hydrides' and HCl's sticking on Si(001) and Ge(001), with zero-point terms added and the lowest of our mechanisms for each, r²SCAN+rVV10 was off by 0.33 eV on average (98% of their mean size), and too low in each. On the same structures the error was 0.26 eV (77%) in HSE06-D3(BJ), 0.21 eV (62%) in rev-vdW-DF2, 0.19 eV (57%) in RPBE. An apparent activation energy of sticking is only a rough measure of the saddle's energy from the gas.", "In 94 random steps of this kind, a second search with two to four times the tries found a path more than 0.1 eV lower, or one with no barrier, in 6, where barriers averaged 1.0 eV. Six slower ones hadn't ended, and neither search can find a mechanism that wasn't among its routes.", "On our structures, mostly of non-metals, VASP's single points repeated 133 of r²SCAN+rVV10's barriers to 0.008 eV on average (1% of their mean size), and 159 reaction energies to 0.012 eV (1%). A finer k-mesh moved such values by under 0.01 eV on average (under 1%), and by 0.17 eV at most.", "Energies are electronic ones, extrapolated to no smearing, with no zero-point, thermal or entropy terms and no spin–orbit coupling. They hold for this slab and coverage, and the slab's size wasn't varied for this case."], "doubts": ["Some of these results are doubtful; see the notes after them."], "reacting_bonds": {"site_and_mechanism": "MgC₅H₅ goes to the N atom and C₅H₅ to the In atom", "bonds_to_form": ["Mg113–N6", "C114–In2"], "bonds_to_break": ["Mg113–C114", "Mg113–C115", "Mg113–C116", "Mg113–C117", "Mg113–C118"]}, "outcome": "Two saddles were found on the path.", "values": [{"quantity": "barrier, for a later part of the step", "definition": "The energy of saddle 2 less that of intermediate 1. It's the path's largest rise from a minimum to a later saddle.", "eV": {"r²SCAN+rVV10": 0.9, "HSE06-D3(BJ)": 0.9, "rev-vdW-DF2": 0.76, "RPBE": 0.5}, "agreement": "The slab's 3 methods with dispersion span 0.14 eV, or 16% of r²SCAN+rVV10's value.", "zero_point_term_to_add_eV": {"r²SCAN+rVV10": -0.02}}, {"quantity": "saddle's energy from the gas, for a later part of the step", "definition": "The energy of saddle 2 less that of the reactants apart. It's negative where the saddle lies below the gas's level.", "eV": {"r²SCAN+rVV10": -2.59, "HSE06-D3(BJ)": -2.8, "rev-vdW-DF2": -2.32, "RPBE": -0.79}, "agreement": "The slab's 3 methods with dispersion agree on the sign, and span 0.48 eV, or 19% of r²SCAN+rVV10's value. RPBE, without dispersion, has the same sign as r²SCAN+rVV10."}, {"quantity": "reverse barrier, for a part of the step", "definition": "The energy of saddle 1 less that of intermediate 1. It's the largest such rise on the way back from the path's end.", "eV": {"r²SCAN+rVV10": 0.11, "HSE06-D3(BJ)": 0.12, "rev-vdW-DF2": 0.11, "RPBE": 0.09}, "agreement": "The slab's 3 methods with dispersion span 0.01 eV, or 9% of r²SCAN+rVV10's value.", "zero_point_term_to_add_eV": {"r²SCAN+rVV10": 0.0}}, {"quantity": "reaction energy"}], "rate_constants": {"about": "log₁₀ of rates in s⁻¹ over one saddle at one site, by harmonic transition-state theory. Each takes its method's energies, and r²SCAN+rVV10's quantum vibrations of the atoms that the zero-point terms cover, with those under 50 cm⁻¹ raised to that. The spread is that of the methods with dispersion. It isn't the whole error, since tunnelling, other paths, anharmonic motion and the other atoms' entropy are left out. None is given where a barrier is too low for the theory, or from a molecule that the method binds by under 3kT. They haven't been checked against measurements, and aren't rates of growth or etching.", "tables": [{"of": "From intermediate 1 over saddle 2. That saddle is only a later part's, and an earlier one may lie higher.", "rates": [{"celsius": 400, "log10_per_second": {"r²SCAN+rVV10": 6.3, "HSE06-D3(BJ)": 6.3, "rev-vdW-DF2": 7.3, "RPBE": 9.3}, "spread_in_decades": 1.0}, {"celsius": 550, "log10_per_second": {"r²SCAN+rVV10": 7.5, "HSE06-D3(BJ)": 7.5, "rev-vdW-DF2": 8.3, "RPBE": 9.9}, "spread_in_decades": 0.8}, {"celsius": 700, "log10_per_second": {"r²SCAN+rVV10": 8.3, "HSE06-D3(BJ)": 8.4, "rev-vdW-DF2": 9.1, "RPBE": 10.4}, "spread_in_decades": 0.8}]}, {"of": "Backwards from intermediate 1 over saddle 1. That saddle is only a later part's, and an earlier one may lie higher.", "rates": [{"celsius": 400, "log10_per_second": {"r²SCAN+rVV10": 11.6, "HSE06-D3(BJ)": 11.5, "rev-vdW-DF2": 11.6, "RPBE": 11.7}, "spread_in_decades": 0.1}, {"celsius": 550, "log10_per_second": {"r²SCAN+rVV10": 11.7, "HSE06-D3(BJ)": 11.7, "rev-vdW-DF2": 11.8, "RPBE": 11.9}, "spread_in_decades": 0.1}, {"celsius": 700, "log10_per_second": {"r²SCAN+rVV10": 11.9, "HSE06-D3(BJ)": 11.8, "rev-vdW-DF2": 11.9, "RPBE": 12.0}, "spread_in_decades": 0.1}]}]}, "states": {"about": "All of these are r²SCAN+rVV10's, unless a key names another method. An atom's number is its place in the cell, and a bonded neighbour is any atom within about 1.3 times the sum of the covalent radii, which at a saddle can be a mere contact. Energies count from the surface before the step, with any arriving gas far away. An imaginary wavenumber is from DFT's curvature along a direction that the optimiser's model gave, so its size is a lower limit. A slab's gap and edges are those of the whole thin slab at its k-points, surface states and underside included, so they aren't the material's own. Those points omit Γ, so they can overstate even the slab's gap, and serve only to compare states. Where a molecule has no bound empty level, its LUMO is a state of its box. The dipole is the whole cell's, and is positive where its positive end is on top.", "in_order": [{"state": "the surface before the step", "is": "a minimum", "bonded_neighbours_Å": {"In2": "N6 2.04, N23 2.12, N22 2.12", "N6": "In2 2.04, In27 2.10, In26 2.11"}, "bader_charges_e": {"In2": 1.42, "N6": -1.45}, "gap_eV": {"r²SCAN+rVV10": 1.18, "HSE06-D3(BJ)": 1.8}, "band_edges_from_the_vacuum_eV": {"r²SCAN+rVV10": {"highest_filled": -5.43, "lowest_empty": -4.24}, "HSE06-D3(BJ)": {"highest_filled": -5.75, "lowest_empty": -3.95}}, "dipole_e_Å": 0.51}, {"state": "the arriving gas", "is": "a molecule of MgC₁₀H₁₀", "lengths_Å": {"Mg113–C114": 2.32, "Mg113–C115": 2.32, "Mg113–C116": 2.32, "Mg113–C117": 2.32, "Mg113–C118": 2.32}, "bonded_neighbours_Å": {"Mg113": "10 C at 2.32 to 2.32", "C114": "H119 1.08, C118 1.42, C115 1.42, Mg113 2.32", "C115": "H120 1.08, C116 1.42, C114 1.42, Mg113 2.32", "C116": "H121 1.08, C115 1.42, C117 1.42, Mg113 2.32", "C117": "H122 1.08, C118 1.42, C116 1.42, Mg113 2.32", "C118": "H123 1.08, C114 1.42, C117 1.42, Mg113 2.32"}, "bader_charges_e": {"Mg113": 1.71, "C114": -0.2, "C115": -0.2, "C116": -0.2, "C117": -0.2, "C118": -0.2}, "homo_lumo_gap_eV": {"r²SCAN+rVV10": 5.24, "HSE06-D3(BJ)": 5.37}}, {"state": "the path's start", "is": "a minimum", "energy_eV": -3.49, "lengths_Å": {"Mg113–N6": 2.1, "C114–In2": 3.82, "Mg113–C114": 2.35, "Mg113–C115": 2.92, "Mg113–C116": 3.56, "Mg113–C117": 3.52, "Mg113–C118": 2.85}, "bonded_neighbours_Å": {"In2": "N23 2.12, N6 2.12, N22 2.13, C117 2.61", "N6": "Mg113 2.10, In2 2.12, In27 2.18, In26 2.18", "Mg113": "N7 2.10, N6 2.10, C114 2.35, C126 2.42, C127 2.45", "C114": "H119 1.08, C118 1.42, C115 1.42, Mg113 2.35", "C115": "H120 1.08, C116 1.40, C114 1.42", "C116": "H121 1.09, C115 1.40, C117 1.44, In3 2.64", "C117": "H122 1.09, C118 1.41, C116 1.44, In2 2.61", "C118": "H123 1.08, C117 1.41, C114 1.42"}, "bader_charges_e": {"In2": 1.48, "N6": -1.67, "Mg113": 1.69, "C114": -0.29, "C115": -0.11, "C116": -0.19, "C117": -0.2, "C118": -0.11, "sum over the atoms from the gas": 0.48}, "gap_eV": {"r²SCAN+rVV10": 1.09, "HSE06-D3(BJ)": 1.73}, "dipole_e_Å": 0.98, "other_bonds_since_the_reactants": "In2–C117, In3–C116, N7–Mg113, In10–C125 and In11–C128 formed, and Mg113–C124, Mg113–C125 and Mg113–C128 parted"}, {"state": "saddle 1", "is": "a saddle", "energy_eV": -3.38, "lengths_Å": {"Mg113–N6": 2.1, "C114–In2": 4.0, "Mg113–C114": 2.52, "Mg113–C115": 3.32, "Mg113–C116": 3.75, "Mg113–C117": 3.31, "Mg113–C118": 2.51}, "angles_deg": {"C114–Mg113–N6": 124, "C115–Mg113–N6": 110, "C116–Mg113–N6": 90, "C117–Mg113–N6": 80, "C118–Mg113–N6": 98, "Mg113–C114–In2": 55}, "imaginary_wavenumber_per_cm": 69, "bonded_neighbours_Å": {"In2": "N23 2.13, N6 2.13, N22 2.13, C117 2.60", "N6": "Mg113 2.10, In2 2.13, In27 2.18, In26 2.18", "Mg113": "N7 2.10, N6 2.10, C127 2.43, C126 2.43, C118 2.51, C114 2.52", "C114": "H119 1.08, C118 1.39, C115 1.44, Mg113 2.52", "C115": "H120 1.08, C116 1.41, C114 1.44, In3 2.57", "C116": "H121 1.08, C117 1.41, C115 1.41", "C117": "H122 1.08, C116 1.41, C118 1.44, In2 2.60", "C118": "H123 1.08, C114 1.39, C117 1.44, Mg113 2.51"}, "bader_charges_e": {"In2": 1.48, "N6": -1.67, "Mg113": 1.69, "C114": -0.17, "C115": -0.2, "C116": -0.06, "C117": -0.19, "C118": -0.18, "sum over the atoms from the gas": 0.49}, "gap_eV": {"r²SCAN+rVV10": 1.08, "HSE06-D3(BJ)": 1.71}, "dipole_e_Å": 1.02, "other_bonds_since_the_reactants": "In3–C115, N7–Mg113, In10–C125 and In11–C128 formed, and Mg113–C124, Mg113–C125 and Mg113–C128 parted"}, {"state": "intermediate 1", "is": "a minimum", "energy_eV": -3.5, "lengths_Å": {"Mg113–N6": 2.1, "C114–In2": 4.05, "Mg113–C114": 2.91, "Mg113–C115": 3.56, "Mg113–C116": 3.53, "Mg113–C117": 2.87, "Mg113–C118": 2.35}, "bonded_neighbours_Å": {"In2": "N23 2.12, N6 2.12, N22 2.13, C116 2.60", "N6": "Mg113 2.10, In2 2.12, In27 2.18, In26 2.18", "Mg113": "N7 2.10, N6 2.10, C118 2.35, C126 2.42, C127 2.44", "C114": "H119 1.08, C115 1.40, C118 1.42", "C115": "H120 1.09, C114 1.40, C116 1.44, In3 2.64", "C116": "H121 1.09, C117 1.41, C115 1.44, In2 2.60", "C117": "H122 1.08, C116 1.41, C118 1.42", "C118": "H123 1.08, C117 1.42, C114 1.42, Mg113 2.35"}, "bader_charges_e": {"In2": 1.48, "N6": -1.67, "Mg113": 1.69, "C114": -0.11, "C115": -0.2, "C116": -0.2, "C117": -0.11, "C118": -0.29, "sum over the atoms from the gas": 0.48}, "gap_eV": {"r²SCAN+rVV10": 1.09, "HSE06-D3(BJ)": 1.73}, "dipole_e_Å": 0.99, "other_bonds_since_the_reactants": "In2–C116, In3–C115, N7–Mg113, In10–C125 and In11–C128 formed, and Mg113–C124, Mg113–C125 and Mg113–C128 parted"}, {"state": "saddle 2", "is": "a saddle", "energy_eV": -2.59, "lengths_Å": {"Mg113–N6": 2.05, "C114–In2": 2.72, "Mg113–C114": 3.42, "Mg113–C115": 4.46, "Mg113–C116": 5.22, "Mg113–C117": 4.83, "Mg113–C118": 3.71}, "angles_deg": {"C114–Mg113–N6": 73, "C115–Mg113–N6": 62, "C116–Mg113–N6": 54, "C117–Mg113–N6": 59, "C118–Mg113–N6": 71, "Mg113–C114–In2": 65}, "imaginary_wavenumber_per_cm": 40, "bonded_neighbours_Å": {"In2": "N22 2.14, N6 2.15, N23 2.17, C115 2.44, C114 2.72", "N6": "Mg113 2.05, In2 2.15, In27 2.16, In26 2.18", "Mg113": "N6 2.05, N7 2.11, C126 2.22, C127 2.66", "C114": "H119 1.09, C118 1.41, C115 1.43, In2 2.72", "C115": "H120 1.09, C114 1.43, C116 1.44, In2 2.44", "C116": "H121 1.09, C117 1.41, C115 1.44, In1 2.64", "C117": "H122 1.08, C118 1.40, C116 1.41", "C118": "H123 1.08, C117 1.40, C114 1.41"}, "bader_charges_e": {"In2": 1.49, "N6": -1.69, "Mg113": 1.68, "C114": -0.15, "C115": -0.23, "C116": -0.2, "C117": -0.05, "C118": -0.05, "sum over the atoms from the gas": 0.52}, "gap_eV": {"r²SCAN+rVV10": 1.11, "HSE06-D3(BJ)": 1.75}, "dipole_e_Å": 0.84, "other_bonds_since_the_reactants": "In1–C116, N7–Mg113 and In11–C128 formed, and Mg113–C124, Mg113–C125 and Mg113–C128 parted"}, {"state": "the path's end", "is": "a minimum", "energy_eV": -2.71, "lengths_Å": {"Mg113–N6": 2.08, "C114–In2": 2.42, "Mg113–C114": 4.17, "Mg113–C115": 5.47, "Mg113–C116": 5.9, "Mg113–C117": 5.04, "Mg113–C118": 3.87}, "bonded_neighbours_Å": {"In2": "N22 2.14, N6 2.16, N23 2.17, C114 2.42", "N6": "Mg113 2.08, In27 2.16, In2 2.16, In26 2.20", "Mg113": "N6 2.08, N7 2.09, C126 2.23, C127 2.53", "C114": "H119 1.09, C115 1.42, C118 1.45, In2 2.42", "C115": "H120 1.08, C116 1.41, C114 1.42", "C116": "H121 1.09, C115 1.41, C117 1.45, In1 2.50", "C117": "H122 1.08, C118 1.37, C116 1.45", "C118": "H123 1.08, C117 1.37, C114 1.45"}, "bader_charges_e": {"In2": 1.48, "N6": -1.68, "Mg113": 1.68, "C114": -0.25, "C115": -0.06, "C116": -0.21, "C117": -0.06, "C118": -0.07, "sum over the atoms from the gas": 0.53}, "gap_eV": {"r²SCAN+rVV10": 1.01, "HSE06-D3(BJ)": 1.66}, "dipole_e_Å": 0.87, "other_bonds_since_the_reactants": "In1–C116, N7–Mg113 and In11–C128 formed, and Mg113–C124 and Mg113–C128 parted"}]}, "structures": {"about": "Positions in Å of the reacting groups and the atoms that hold them, with the vacuum along +z. The slab is periodic in its plane, so two bonded atoms may be printed a cell apart. The minima and saddles are r²SCAN+rVV10's.", "the path's start": "In1 1.78 3.00 14.55; In2 5.38 2.90 14.67; In3 8.77 2.90 14.67; N6 5.50 5.01 14.87; N7 8.65 5.01 14.87; In10 5.37 8.68 14.71; In11 8.78 8.68 14.71; N22 3.58 2.15 13.83; N23 7.08 2.13 13.65; In26 3.62 5.66 13.97; In27 7.07 5.70 13.54; Mg113 7.08 5.20 16.24; C114 7.14 3.63 17.99; C115 8.24 2.86 17.54; C116 7.76 1.76 16.82; C117 6.33 1.81 16.85; C118 5.96 2.95 17.59; H119 7.18 4.43 18.73; H120 9.28 3.07 17.76; H121 8.34 0.91 16.46; H122 5.68 0.99 16.54; H123 4.95 3.24 17.86; C124 7.06 9.13 17.04; C125 5.93 8.31 17.25; C126 6.40 7.03 17.67; C127 7.80 7.06 17.66; C128 8.23 8.35 17.23; H129 7.04 10.17 16.76; H130 4.92 8.67 17.37; H131 5.76 6.24 18.05; H132 8.48 6.28 18.02; H133 9.23 8.75 17.35", "saddle 1": "In1 1.78 3.00 14.55; In2 5.37 2.89 14.70; In3 8.78 2.89 14.70; N6 5.50 5.01 14.87; N7 8.66 5.01 14.87; In10 5.37 8.68 14.70; In11 8.78 8.68 14.70; N22 3.57 2.15 13.83; N23 7.08 2.13 13.68; In26 3.62 5.66 13.97; In27 7.07 5.69 13.54; Mg113 7.08 5.22 16.23; C114 7.81 3.41 17.83; C115 8.24 2.24 17.13; C116 7.09 1.51 16.79; C117 5.95 2.25 17.16; C118 6.41 3.42 17.85; H119 8.46 4.10 18.35; H120 9.25 1.83 17.17; H121 7.08 0.55 16.31; H122 4.94 1.84 17.22; H123 5.78 4.11 18.39; C124 7.08 9.08 17.03; C125 5.93 8.29 17.25; C126 6.37 7.02 17.71; C127 7.77 7.01 17.71; C128 8.22 8.29 17.25; H129 7.08 10.12 16.74; H130 4.92 8.67 17.36; H131 5.72 6.25 18.11; H132 8.43 6.25 18.11; H133 9.23 8.67 17.36", "saddle 2": "In1 1.88 2.95 14.78; In2 5.26 2.91 14.78; In3 8.81 2.97 14.50; N6 5.48 5.05 14.83; N7 8.63 5.02 14.89; In10 5.34 8.67 14.59; In11 8.79 8.67 14.74; N22 3.57 2.16 13.72; N23 7.02 2.14 13.79; In26 3.58 5.65 13.94; In27 7.04 5.67 13.48; Mg113 7.00 5.45 16.14; C114 5.18 2.89 17.50; C115 4.51 1.82 16.84; C116 3.10 2.08 16.95; C117 2.95 3.30 17.65; C118 4.22 3.81 17.96; H119 6.24 2.91 17.72; H120 4.94 0.85 16.59; H121 2.35 1.30 16.83; H122 2.01 3.77 17.90; H123 4.41 4.75 18.46; C124 7.03 8.75 17.16; C125 6.20 7.72 17.60; C126 7.04 6.63 18.02; C127 8.38 7.01 17.79; C128 8.39 8.31 17.24; H129 6.72 9.74 16.85; H130 5.13 7.77 17.72; H131 6.72 5.79 18.62; H132 9.26 6.43 18.06; H133 9.25 8.97 17.24", "the path's end": "In1 1.84 2.92 14.81; In2 5.25 2.92 14.83; In3 8.80 2.99 14.51; N6 5.51 5.06 14.86; N7 8.65 5.05 14.86; In10 5.34 8.68 14.58; In11 8.80 8.68 14.71; N22 3.56 2.17 13.76; N23 7.01 2.15 13.80; In26 3.59 5.64 13.96; In27 7.04 5.66 13.46; Mg113 7.08 5.61 16.11; C114 4.73 2.31 17.11; C115 3.67 1.39 16.89; C116 2.45 2.06 17.07; C117 2.76 3.41 17.51; C118 4.13 3.55 17.54; H119 5.74 1.99 17.36; H120 3.80 0.34 16.64; H121 1.50 1.56 17.17; H122 2.03 4.18 17.72; H123 4.65 4.47 17.79; C124 7.06 8.77 17.14; C125 6.17 7.78 17.60; C126 6.95 6.67 18.06; C127 8.31 6.97 17.84; C128 8.39 8.26 17.26; H129 6.79 9.76 16.81; H130 5.10 7.88 17.69; H131 6.57 5.84 18.65; H132 9.15 6.36 18.14; H133 9.28 8.87 17.24"}, "notes_on_the_results": {"doubts": ["At the path's start Mg113–C115, Mg113–C116, Mg113–C117 and Mg113–C118 parted already. No saddle was located for that, and one may lie higher.", "At saddle 2 none of the step's own bonds is clearly forming or breaking: each is either well beyond a bond's length or little changed by the unstable mode, in which H120 moves most. So it's either a very loose saddle or that of another motion on the way, such as a group's turning. Values that rest on it are this path's, and a better path may lie lower.", "The path starts where Mg113–C124, Mg113–C125 and Mg113–C128 parted already. No path up to there was converged, so a higher saddle may come first."]}, "run_times": ["relaxations with the learned potential PET-MAD and D3(BJ) (112 atoms): 45 s on 8 vCPUs (AMD EPYC).", "search for the step's paths with the learned potential PET-MAD and D3(BJ) (133 atoms): 9,458 s on 16 vCPUs (AMD EPYC).", "r²SCAN+rVV10 relaxation in our DFT code, with the learned potential PET-MAD choosing the steps, 3 runs (112 to 133 atoms): 50 to 237 s each on 16 vCPUs (AMD EPYC, Intel Xeon).", "r²SCAN+rVV10 single point in our DFT code, with a search for lower electronic states, 8 runs (112 to 133 atoms): 121 to 213 s each on 16 vCPUs (AMD EPYC).", "r²SCAN+rVV10 relaxation of a molecule in our DFT code, with the learned potential PET-MAD choosing the steps (21 atoms): 46 s on 8 vCPUs (AMD EPYC).", "r²SCAN+rVV10 single point of a molecule in our DFT code, with a search for lower electronic states (21 atoms): 45 s on 8 vCPUs (AMD EPYC).", "r²SCAN+rVV10 search for saddles and their ends in our DFT code, with the learned potential PET-MAD choosing the steps, 3 runs (133 atoms): 4,969 to 11,646 s each on 16 vCPUs (AMD EPYC).", "rev-vdW-DF2 single point of a molecule in our DFT code, with a search for lower electronic states (21 atoms): 21 s on 8 vCPUs (AMD EPYC).", "RPBE single point of a molecule in our DFT code, with a search for lower electronic states (21 atoms): 12 s on 8 vCPUs (AMD EPYC).", "HSE06-D3(BJ) single point of a molecule in our DFT code, with a search for lower electronic states (21 atoms): 11 s on one H200.", "rev-vdW-DF2 single point in our DFT code, with a search for lower electronic states (112 atoms): 107 s on 16 vCPUs (AMD EPYC).", "RPBE single point in our DFT code, with a search for lower electronic states (112 atoms): 62 s on 16 vCPUs (AMD EPYC).", "HSE06-D3(BJ) single point in our DFT code, with a search for lower electronic states (112 atoms): 29 s on one H200.", "rev-vdW-DF2 single points on 5 structures in our DFT code, with a search for lower electronic states (133 atoms): 745 s on 16 vCPUs (AMD EPYC).", "RPBE single points on 5 structures in our DFT code, with a search for lower electronic states (133 atoms): 635 s on 16 vCPUs (AMD EPYC).", "HSE06-D3(BJ) single points on 5 structures in our DFT code, with a search for lower electronic states (133 atoms): 126 s on one H200.", "r²SCAN+rVV10 force constants by finite differences in our DFT code, 6 runs (112 to 133 atoms): 475 to 6,852 s each on 16 vCPUs (AMD EPYC, Intel Xeon).", "r²SCAN+rVV10 force constants by finite differences in our DFT code (21 atoms): 207 s on 8 vCPUs (AMD EPYC)."]}